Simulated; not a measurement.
{"reaction": "Hf(vinyl)(OMe)3 → Hf(OMe)3 + vinyl", "what": "Loss of vinyl from trimethoxo(vinyl)hafnium as a radical, in the gas", "ligands": {"vinyl": "vinyl", "OMe": "methoxo"}, "about": "Each species is calculated as one uncharged molecule in vacuum, in its lowest form found, whatever its form in a real solid, liquid or vapour. Molecules are chosen to fill series, and some have never been made.", "series": ["Loss of vinyl from M(vinyl)(OMe)3 as a radical, in the gas", "Loss of X from Hf(OMe)3X as a radical, in the gas", "Loss of vinyl from Hf(vinyl)Z3 as a radical, in the gas"], "method": {"program": "The DFT code, in Gaussian basis sets, with all electrons and scalar relativity (X2C).", "structures": "Shapes, conformers and spins were searched with the learned potential OrbMol-v2. The lowest few of each spin were then relaxed in PBE0-D3(BJ), which also gave the harmonic vibrations. That used x2c-TZVPPall on C and H, and the energies' basis on other atoms.", "energies": "Single points on those structures, each with a search for lower electronic states, in x2c-TZVPPall (quadruple zeta from K on) with added diffuse functions, and with no counterpoise correction. Open shells are unrestricted, and so is a singlet where that lowers it. Each species has the spin that is lowest in ωB97M-V, which is the main method. ωB97M(2) is a double hybrid. Its second-order term can fail badly for a partly filled d shell, above all in the first row.", "CCSD(T)": "On restricted Hartree–Fock orbitals, in x2c-TZVPPall, plus MP2's change on going to x2c-QZVPPall with added diffuse functions. Hf to Hg instead have cc-pwCVTZ-PP and cc-pwCVQZ-PP, with core potentials. The valence is correlated, with any shells just under it, and the rest is frozen. It isn't extrapolated to a complete basis.", "thermal_terms": "An ideal gas at 1 bar, of rigid rotors with PBE0-D3(BJ)'s unscaled harmonic vibrations. The entropy of modes under about 100 cm⁻¹ is damped by Grimme's formula. Only one conformer counts, so entropies and free energies of floppy molecules are rough. All the methods share these terms, and the spin–orbit shift.", "charges_and_bond_orders": "Intrinsic charges and spin populations come from the DFT code's own form of intrinsic atomic orbitals, and bond orders are Wiberg–Mayer indices in similar orbitals.", "spin_orbit_coupling": "Its shift is that of self-consistent two-component PBE0, in a triple-zeta basis with spin–orbit core potentials on heavy atoms. A light degenerate radical has its first-order lowering instead, and a free F, Cl or Br atom has its hydride's shift plus that lowering (an atom's from the DFT code's built-in PBE atom)."}, "check_against_measurements": "This reaction counts as unchecked, as the check had too few cases like it. On 30 measured transition metals' bond enthalpies (nearly all to F, Cl or methyl, and none of them to Zr or Hf), ωB97M-V is off by a mean of 18 kJ/mol (4.8%), and passes the marks that were set beforehand.", "check_of_the_search": "Of 139 random reactions that were searched again, with 2.5 times the effort and other random starts, 0 of 263 species and 2 of 32 saddles came out over 4 kJ/mol lower. The largest fall in a barrier was 41 kJ/mol (13%). The reaction enthalpies moved by a mean of 0.1 kJ/mol (0.04%). That leaves out 1 whose repeat hadn't ended.", "products_less_reactants": {"enthalpy_at_298_K_kJ_per_mol": {"ωB97M-V": 359.9, "PBE0-D3(BJ)": 343.5, "r²SCAN-D4": 330.1, "ωB97M(2)": 358.9, "CCSD(T)": 354.9}, "agreement": "The 5 values agree on its sign. They span 30 kJ/mol, or 8% of ωB97M-V's.", "its_parts_kJ_per_mol": {"ωB97M-V electronic energy": 370.2, "spin–orbit shift": 0.3, "PBE0-D3(BJ) zero-point energy": -12.5, "heating to 298 K": 1.9}, "PBE0-D3(BJ)_entropy_at_298_K_J_per_mol_K": 180, "ωB97M-V_Gibbs_energy_at_1_bar_kJ_per_mol": {"298 K": 306, "500 K": 268, "700 K": 230}, "D3(BJ)_dispersion's_part_of_PBE0's_value_kJ_per_mol": 10.0}, "the_broken_bond_in_PBE0-D3(BJ)": {"ligand": "vinyl", "distances_Å": {"Hf–C": 2.218}, "bond_order": 0.79, "relaxed_force_constant_N_per_m": 199, "ligand's_intrinsic_charge_e": -0.42, "ligand's_Bader_charge_e": -0.6, "electronic_energy_to_part_the_unrelaxed_fragments_kJ_per_mol": 393, "their_relaxation_afterwards_kJ_per_mol": {"the rest": -13, "the ligand": -26}}, "ceilings_on_the_rate": {"method": "A rough ceiling, as no path was searched: the equilibrium constant, times the rate at which the two products would rejoin if every collision of hard spheres 5 Å across did so, and at most kT/h. A barrier to rejoining, a change of spin or the need to line up makes the real rate lower, perhaps by powers of ten. It's the forward rate alone, in the high-pressure limit, so a small molecule at a reactor's pressure can be far slower, and a surface far faster. The rates aren't checked against measurements, and an error of 10 kJ/mol changes one 8-fold at 300 °C. The methods share their entropies, whose error can be tenfold too, and isn't in the spread.", "200 °C": {"log10_of_the_rate_per_s": {"ωB97M-V": -20.2, "PBE0-D3(BJ)": -18.4, "r²SCAN-D4": -17.0, "ωB97M(2)": -20.1, "CCSD(T)": -19.7}, "spread_across_methods_in_powers_of_ten": 3.3, "in_ωB97M-V": {"set_by": "the products' parting", "ΔH_kJ_per_mol": 359, "log10_of_the_prefactor_of_exp(−ΔH/RT)_per_s": 19.3}}, "300 °C": {"log10_of_the_rate_per_s": {"ωB97M-V": -13.3, "PBE0-D3(BJ)": -11.8, "r²SCAN-D4": -10.6, "ωB97M(2)": -13.2, "CCSD(T)": -12.8}, "spread_across_methods_in_powers_of_ten": 2.7, "in_ωB97M-V": {"set_by": "the products' parting", "ΔH_kJ_per_mol": 358, "log10_of_the_prefactor_of_exp(−ΔH/RT)_per_s": 19.3}}, "400 °C": {"log10_of_the_rate_per_s": {"ωB97M-V": -8.4, "PBE0-D3(BJ)": -7.1, "r²SCAN-D4": -6.1, "ωB97M(2)": -8.3, "CCSD(T)": -8.0}, "spread_across_methods_in_powers_of_ten": 2.3, "in_ωB97M-V": {"set_by": "the products' parting", "ΔH_kJ_per_mol": 356, "log10_of_the_prefactor_of_exp(−ΔH/RT)_per_s": 19.3}}}, "species": [{"species": "Hf(vinyl)(OMe)3", "name": "trimethoxo(vinyl)hafnium", "formula": "C5H12HfO3", "spin": "singlet", "starts_relaxed": {"by the learned potential": 40, "by DFT, until clearly higher": 1}, "in_PBE0-D3(BJ)": {"bonds_to_the_centre": [{"ligand": "vinyl", "count": 1, "distances_Å": {"Hf–C": 2.218}, "bond_order": 0.79, "relaxed_force_constant_N_per_m": 199, "ligand's_intrinsic_charge_e": -0.42}, {"ligand": "OMe", "count": 3, "distances_Å": {"Hf–O": 1.909}, "bond_order": 1.01, "relaxed_force_constant_N_per_m": 409, "ligand's_intrinsic_charge_e": -0.37}], "angles_degrees": {"C–Hf–O": [105, 106], "O–Hf–O": [112, 113]}, "centre's_charge_e": {"intrinsic": 1.52, "Bader": 2.58}, "dipole_moment_D": 1.9, "highest_filled_level_eV": -7.19, "orbital_gap_eV": 6.84, "zero_point_energy_kJ_per_mol": 433.3, "entropy_at_298_K_J_per_mol_K": 536, "strongest_harmonic_infrared_bands_[cm⁻¹,km/mol]": [[502, 169], [1224, 1319], [1266, 134], [3009, 355], [3076, 242]], "atoms_Å": "Hf 0.000 0.000 0.000; C -2.255 -1.192 1.828; C -1.212 -0.355 1.823; H -2.864 -1.379 2.711; H -2.558 -1.739 0.937; H -1.005 0.138 2.777; C -1.277 -1.876 -2.386; O -0.785 -1.110 -1.340; H -1.620 -1.241 -3.208; H -0.506 -2.551 -2.771; H -2.123 -2.482 -2.048; C 3.118 -0.833 0.647; O 1.790 -0.493 0.441; H 3.762 0.051 0.585; H 3.457 -1.557 -0.102; H 3.248 -1.281 1.637; C -0.205 3.193 -0.772; O -0.147 1.862 -0.387; H 0.794 3.642 -0.771; H -0.624 3.290 -1.779; H -0.836 3.762 -0.083"}}, {"species": "Hf(OMe)3", "name": "trimethoxohafnium", "formula": "C3H9HfO3", "spin": "doublet", "⟨S²⟩_in_ωB97M-V": 0.751, "starts_relaxed": {"by the learned potential": 32, "by DFT, until clearly higher": 1}, "in_PBE0-D3(BJ)": {"bonds_to_the_centre": [{"ligand": "OMe", "count": 3, "distances_Å": {"Hf–O": 1.909}, "bond_order": 1.01, "relaxed_force_constant_N_per_m": 411, "ligand's_intrinsic_charge_e": -0.38}], "angles_degrees": {"O–Hf–O": [120]}, "centre's_charge_e": {"intrinsic": 1.15, "Bader": 2.07}, "centre's_intrinsic_spin_population": 1.04, "dipole_moment_D": 0.01, "highest_filled_level_eV": -4.47, "orbital_gap_eV": 3.16, "zero_point_energy_kJ_per_mol": 324.6, "entropy_at_298_K_J_per_mol_K": 483, "strongest_harmonic_infrared_bands_[cm⁻¹,km/mol]": [[174, 31], [493, 152], [1222, 1393], [3010, 346], [3079, 203]], "atoms_Å": "Hf 0.000 0.000 0.000; C -3.050 -1.047 0.682; O -1.767 -0.606 0.394; H -3.733 -0.807 -0.138; H -3.430 -0.573 1.593; H -3.061 -2.131 0.830; C 1.439 -0.848 -2.841; O 0.834 -0.495 -1.644; H 0.697 -1.205 -3.563; H 2.171 -1.646 -2.682; H 1.959 0.009 -3.280; C 1.607 1.897 2.164; O 0.934 1.097 1.252; H 0.916 2.586 2.661; H 2.382 2.488 1.666; H 2.087 1.282 2.932"}}, {"species": "vinyl", "name": "vinyl radical", "formula": "C2H3", "smiles": "[CH]=C", "spin": "doublet", "⟨S²⟩_in_ωB97M-V": 0.762}], "run_times": ["search over shapes, conformers and spins, with the learned potential OrbMol-v2, 3 runs (5 to 21 atoms): 14 to 229 s each on 4 vCPUs (AMD EPYC).", "PBE0-D3(BJ) relaxations and vibrations, in the DFT code, 2 runs (16 to 21 atoms): 288 to 437 s each on 8 vCPUs (AMD EPYC).", "single points in four functionals, with PBE0's charges and bond orders, in the DFT code, 2 runs (16 to 21 atoms): 140 to 254 s each on 8 vCPUs (AMD EPYC).", "PBE0-D3(BJ) relaxations and vibrations, in the DFT code (5 atoms): 19 s on 4 vCPUs (AMD EPYC).", "single points in four functionals, with PBE0's charges and bond orders, in the DFT code (5 atoms): 16 s on 4 vCPUs (AMD EPYC).", "PBE0 single points without and with spin–orbit coupling, in the DFT code, 2 runs (16 to 21 atoms): 19 to 48 s each on 8 vCPUs (AMD EPYC).", "CCSD(T) in a triple-zeta basis, and MP2 in a quadruple-zeta one, in the DFT code, 2 runs (16 to 21 atoms): 692 to 1,003 s each on 32 vCPUs (AMD EPYC).", "CCSD(T) in a triple-zeta basis, and MP2 in a quadruple-zeta one, in the DFT code, in which at least one calculation stopped for want of memory (16 atoms): 110 s on 16 vCPUs (AMD EPYC).", "PBE0 single points without and with spin–orbit coupling, in the DFT code (5 atoms): 5 s on 4 vCPUs (AMD EPYC).", "CCSD(T) in a triple-zeta basis, and MP2 in a quadruple-zeta one, in the DFT code (5 atoms): 8 s on 4 vCPUs (AMD EPYC).", "PBE0-D3(BJ) single points of the two unrelaxed fragments, in the DFT code (16 atoms): 17 s on 8 vCPUs (AMD EPYC)."]}